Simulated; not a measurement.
{"formula": "Lu3Al5O12", "space_group": "Ia-3d", "property": "point defect", "of": {"defect": "interstitial Al"}, "method": {"name": "HSE06 supercell at one k-point, with the atoms held where r²SCAN left them after a search in PBEsol, and corrected for its size", "program": "VASP 6.6.1, with our DFT code for the band gap and the permittivities, and pydefect 0.10.1 for the correction", "known_error": "This sort of defect wasn't checked systematically, but donors' levels deeper than 0.1 eV were 0.3 eV from measured ones on average, and anion vacancies' 0.5 eV."}, "notes": ["Charges from +3 to +1 were calculated, in a supercell of 80 atoms whose images lie 10.3 Å apart. There, at one mean-value k-point, away from Γ, VASP relaxed eleven defect structures with PBEsol, and then, with r²SCAN, the best at each charge that the defect held. A relaxation stops, often at its first step in the second functional, once it is predicted to gain under 4 meV more in the first or 8 meV in the second, and that gain is counted. One that runs out of steps may have up to 50 meV left. The size correction (after Kumagai and Oba) uses a static permittivity of 11.7.", "Each charge's spin was chosen at a k-point that splits degenerate levels, and in PBEsol unless another came close there, so a higher one may be the true one. Only its likeliest places were calculated, so a lower one may have been missed. Only the nearest neighbours are listed, so longer bonds may be left out.", "The remaining notes are on the crystal's structure and ground state.", "The gap in r²SCAN is typically 20 to 30% too narrow, by our tests."], "caution": "Some of these results are doubtful; see the notes after them.", "values": {"host_band_gap_eV": 6.64, "stable_charges": [3, 2, 1, 0], "further_charges_may_be_stable": true, "transition_levels": [{"charges": "+3/+2", "above_valence_band_eV": 5.04, "below_conduction_band_eV": 1.6}, {"charges": "+2/+1", "above_valence_band_eV": 5.22, "below_conduction_band_eV": 1.42}, {"charges": "+1/0", "above_valence_band_eV": null, "below_conduction_band_eV": null}]}, "structure": {"cell": {"a": 11.898}, "sites": [["Lu", "24c", 0.125, 0, 0.25], ["Al", "16a", 0, 0, 0], ["Al", "24d", 0.375, 0, 0.25], ["O", "96h", 0.0298, 0.0522, 0.6495]], "relaxed_in": "r²SCAN", "starting_structure": "a calculated one from the Materials Project"}, "ground_state": {"method": "r²SCAN", "program": "our DFT code", "energy_above_hull_meV_per_atom": 0, "magnetic_order": "none"}, "notes_on_the_results": {"notes": ["VASP then ran HSE06 on three of the defect's structures and on the perfect cell, with the atoms held. Those are the states that were stable in r²SCAN or might become so, and the hybrid hasn't tested any other charge. The valence-band top is the perfect cell's highest level, moved by r²SCAN's step from its k-point to the true top, and the gap of 6.6 eV is HSE06's by our DFT code.", "As the Fermi level rises through the gap, the defect's charge goes from +3 to +2, then +1, then 0. (+3/+2) lies 5.04 eV above the valence-band top and 1.60 eV below the conduction-band bottom. (+2/+1) lies 5.22 eV above the valence-band top and 1.42 eV below the conduction-band bottom. (+1/0) isn't settled: at a charge of 0, its electron might trap itself in so polar a crystal, and no distortion that would trap it was calculated. It isn't known whether the defect can turn negative.", "Counting from the valence-band top, the study from r²SCAN's energies, in the same gap, has (+3/+2) at 4.94 eV; (+2/+1) at 5.38 eV; (+1/0) not settled.", "At a charge of +3, it has 4 O at 1.69 to 1.81 Å, and one Al atom has moved 1.2 Å away from it. At a charge of +2, with one unpaired electron and 72% of the atoms' spin on one Lu and one Al, it has 4 O at 1.77 to 1.91 Å, and one Lu atom has moved 0.7 Å away from it. At a charge of +1, it has 3 O at 1.77 to 1.88 Å, and one Al atom has moved 0.9 Å away from it.", "The charge +2 is stable by only 0.09 eV, which is within this method's error, so it may not be stable at all. HSE06 often makes so wide a gap too narrow, by a few tenths of an eV or, in the widest, by over 2 eV, so levels may lie further from one edge or both than is given, and one just inside the true gap may be missed."]}, "run_times": {"this_property": ["Our DFT code, r²SCAN single point (80 atoms, 3×3×3 k-mesh): 28 s on 4 vCPUs (Intel Xeon 6975P-C).", "Our DFT code, HSE06 single point (80 atoms, 2×2×2 k-mesh): 4.0 min on 16 vCPUs (Intel Xeon).", "Our DFT code, r²SCAN single point with band energies (80 atoms, 3×3×3 k-mesh, bands at 4 k-points): 29 s on 4 vCPUs (AMD EPYC).", "Our DFT code, r²SCAN DFPT Γ-point phonons, permittivity and Born charges with their ground state (80 atoms, 3×3×3 k-mesh, further k-points of its own for the field's response): 3.8 min on 16 vCPUs (AMD EPYC).", "pydefect, finite-size charge corrections, 17 runs: 2 to 4 s each on 4 vCPUs, summing to 40 s.", "Its runs, timed or not, include those on the perfect crystal, and the semilocal search for the defect's structures."]}}